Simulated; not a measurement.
{"formula": "Pd3PtAu2", "space_group": "P4/mmm", "property": "plasma frequency and Fermi velocity", "method": {"name": "r²SCAN", "program": "The DFT code and BoltzTraP2 26.3.1", "known_error": "In our tests on 28 metals, its plasma frequencies missed the measured ones by 13% in the median and were mostly too high, most of all in the magnets Fe and FeSn, at 1.7 and 2.6 times the measured."}, "notes": ["BoltzTraP2 interpolated the bands from 1356 irreducible k-points. The sums over the Fermi surface are at 300 K, without spin–orbit coupling. The plasma frequency is Drude's, unscreened. All electrons are taken to have one mean free path λ, which isn't calculated. Correlations that make electrons heavier are left out.", "These are the figures of the magnetic order that is given, and can change much with that order.", "The remaining notes are on the crystal's structure and ground state.", "The magnetic orders were compared without spin–orbit coupling, which is strong on Pt, and can change which is lowest."], "caution": "The crystal's structure or ground state is in some doubt; see the notes after the results.", "values": {"plasma_frequency_eV": 5.81, "rms_fermi_velocity_1e5_m_per_s": 5.51, "resistivity_times_mean_free_path_1e-16_ohm_m2": 9.72, "lowest_plasma_frequency_eV": 5.24, "highest_plasma_frequency_eV": 6.07, "resistivity_times_mean_free_path_along_best_axis_1e-16_ohm_m2": 8.45, "resistivity_times_mean_free_path_along_worst_axis_1e-16_ohm_m2": 13.9, "spin_polarisation_of_current_percent": 24}, "structure": {"cell": {"a": 2.818, "c": 11.944}, "sites": [["Pd", "1a", 0, 0, 0], ["Pd", "2g", 0, 0, 0.34], ["Pt", "1d", 0.5, 0.5, 0.5], ["Au", "2h", 0.5, 0.5, 0.1694]], "relaxed_in": "r²SCAN", "starting_structure": "a calculated one from the Alexandria database"}, "ground_state": {"method": "r²SCAN", "program": "dft", "energy_above_hull_meV_per_atom": 22, "magnetic_order": "ferromagnetic", "kind_of_order_is_decided_in_this_method": false}, "notes_on_the_results": {"notes": ["The plasma frequency is 6.07 eV in the ab plane and 5.24 along c, with a root mean square of 5.81.", "The resistivity times λ is 8.45 × 10⁻¹⁶ Ω m² in the ab plane and 13.9 along c, with a harmonic mean of 9.72.", "The mean plasma frequency is 4.58 eV for the majority spin and 3.58 eV for the minority spin, which add in squares. In these sums the two spins have 0.19 and 0.48 states per eV and atom, with root-mean-square velocities of 8.21 and 4.00 × 10⁵ m/s. With one relaxation time, the current's spin polarisation is 24%, in favour of the majority spin.", "The remaining notes are on the crystal's structure and ground state.", "The magnetic order is undecided, since the lowest states are too close to rank with confidence. DFT often gives a metal weak moments that the real one lacks, so this one's may not be real.", "Spin–orbit coupling takes the ground state's density of states at the Fermi level from 0.73 to 0.89 per eV per atom. So large a change may come from a sharp peak, and is then unreliable.", "Spin–orbit coupling takes the ground state's largest spin moment from 0.37 to 0.24 μB."]}, "run_times": {"this_property": ["r²SCAN single point with band energies, 9 runs (6 atoms, 1,296 k-points, spin-polarised): from 13 s (bands at 90 k-points) to 24 s (bands at 320 k-points) on 16 vCPUs (AMD EPYC), summing to 2.9 min.", "BoltzTraP2, band interpolation and Boltzmann transport, 4 runs (6 atoms, 26 bands): from 36 s (90 irreducible k-points) to 60 s (1,356 irreducible k-points) on 4 vCPUs (AMD EPYC), summing to 3.0 min.", "Together these used 58 vCPU-minutes."]}}